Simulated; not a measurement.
{"material": "amorphous SiO₂/largely crystalline HfO₂ with an oxide layer of Pm, at 10.9×10¹⁴ cations/cm²", "family": "thinner and thicker dipole layers between amorphous silica and largely crystalline hafnia", "design": {"dopant": "Pm", "codopant": null, "share": 50, "cations": 12}, "added_cations_1e14_per_cm2": {"Pm": 10.88}, "method": "Learned potentials made this structure. NEP89 quenched the two films, and PET-MAD relaxed them, and then, with every mass set to 25 u, melted the middle of the stack at 5000 K, held it at 3200 K for 4.5 ps, cooled it to 1400 K in 9 ps and then to 100 K, and relaxed it. r²SCAN in our DFT code at 500 eV (PAW, Γ point, dipole correction) then relaxed it for up to 12 steps, towards 0.12 eV/Å. Atoms tagged 0 stayed where the potentials put them, and those tagged 2 moved as one body. The undoped stacks' and crystalline oxides' values were calculated beforehand in our DFT code, with the same PAW files. A threshold shift is the vacuum step of a blank, which is the same stack with a layer of HfO₂, less this stack's. The learned potential is poor for open 4f shells, so it melted La in place of Pm, and only the DFT relaxation tells the two apart. There Pm is trivalent, with its 4f electrons held in the core, so their levels are left out of the gap. The blank's layer has as many cations as this one. What HSE06 adds to the blank is taken from a blank with eight. No cell was tested for whether bonds still join the silica to the hafnia.", "check_against_measurements": "At this dose the method failed its check. With La, Al and Y, mean shifts from the blank were 0.37 V off, where predicting no shift gives 0.29, though the three came out in the measured order. From the stack with no layer, which wasn't the check's zero, they were 0.20 V off. The measured values were interpolated or scaled from other doses, and the other elements and quantities are unchecked at this one. No measured shift was compared for Pm.", "limits": "There is no silicon channel, gate metal or fixed charge, and the layer was put at the interface by hand. The potentials have no explicit long-range electrostatics. PET-MAD's energies favour large dipoles more than r²SCAN's do, so it probably exaggerates differences between layers. The slab's free faces can set its gap. The melt's height is fixed by an assumed volume for each oxide, which the added thickness mostly repeats.", "note": "This is one small glass. Its step scatters from glass to glass by 0.6 to 1.2 V, depending on the layer, so only the mean of many is a prediction. A state's shares are as our DFT code divides it among the atoms, and another division would give other shares.", "caution": "Some of these results are doubtful; see the notes after them.", "zero_of_the_shifts": "The blank only adds HfO₂ to HfO₂, which should shift nothing, yet its vacuum step lies 0.41 ± 0.05 V from that of the stack with no layer, for an unknown cause. So the zero of these shifts is unsure by about that much, and those from the blank were mostly more negative than the measured ones.", "threshold_shift_of_all_cells_V": {"mean": -0.833, "standard_error": 0.078, "cells": 128, "mean_from_the_stack_with_no_layer": -0.423}, "r2SCAN": {"vacuum_step_hafnia_less_silica_eV": -0.411, "slab_gap_eV": 3.948, "highest_filled_state_shares": {"Si": 0.0, "O": 0.96, "Hf": 0.04, "Pm": 0.0}, "lowest_empty_state_shares": {"Si": 0.19, "O": 0.64, "Hf": 0.03, "Pm": 0.14}, "threshold_shift_V": -1.518, "largest_force_left_eV_per_angstrom": 0.2, "dopants": {"Pm": {"effective_coordination_number": 5.51, "oxygen_bond_angstrom": 2.368, "share_of_its_oxygens_on_Si": 0.47, "share_of_its_oxygens_on_Hf": 0.6}}, "Si_O_Si_bridges": 38, "oxygens_on_one_Si": 20, "O_O_bonds": 0}, "structure_from_the_learned_potentials": {"cell_angstrom": [10.5, 10.5, 31.0], "elements": "Si Si O O Si O O Si O Si Si Si O O O O Si Si O O O O Si O O O O O Si O Si O O O O O Si O Si O Si O O O O O O O O O Si O Si Si Si Si O Si O O O O O Si Si O O O O O O Si O Hf O Hf O O O O O O O O O Hf O Hf Hf O O O O O O Hf Hf O Hf Hf O O O O O O Hf Hf O Hf Hf Hf O O Hf O Hf O O Hf O Hf O O Hf Hf O Hf O O O O O O Hf O O O O Hf O Hf O O O O O O Pm Pm O O O Pm O O Pm O O O O O O Pm Pm Pm O O Pm O Pm Pm Pm Pm", "tags": "011000010001101000101101010110100101011010111000000101110001111011010101222121111121211212211212111121122221112122212222222212112221112211221111111111111111111111111111111111", "positions_angstrom": [[4.136, 7.156, 6.4], [6.982, 10.396, 12.874], [7.873, 0.414, 14.101], [8.192, 3.64, 8.719], [0.783, 10.255, 6.052], [3.46, 0.611, 9.084], [5.888, 6.121, 8.619], [2.871, 2.782, 15.884], [10.328, 5.417, 7.997], [1.398, 2.364, 6.546], [1.23, 7.497, 5.971], [6.626, 5.194, 13.316], [2.409, 4.255, 16.342], [1.045, 3.868, 6.122], [2.639, 2.689, 10.225], [9.166, 0.664, 8.917], [3.33, 0.616, 7.477], [4.938, 7.411, 9.016], [0.257, 4.866, 13.342], [4.761, 0.127, 6.938], [0.676, 8.295, 15.658], [8.214, 5.036, 13.544], [5.347, 4.935, 7.597], [2.969, 0.396, 11.779], [4.253, 4.158, 8.506], [6.296, 6.352, 12.251], [7.31, 9.97, 7.153], [1.489, 6.522, 9.863], [9.513, 5.527, 12.624], [4.71, 5.647, 6.281], [8.786, 3.638, 10.242], [0.608, 2.029, 7.927], [0.932, 1.259, 5.417], [1.032, 0.581, 10.145], [3.703, 7.352, 7.959], [4.188, 7.385, 10.432], [5.804, 9.42, 7.222], [6.001, 3.743, 12.939], [6.294, 6.247, 16.131], [8.168, 1.87, 6.772], [10.483, 1.504, 9.311], [9.794, 10.191, 6.649], [6.053, 1.212, 12.332], [5.811, 5.611, 14.673], [5.186, 2.999, 10.591], [0.265, 6.257, 5.528], [1.03, 7.616, 7.601], [5.348, 8.243, 6.153], [2.071, 10.156, 7.071], [5.714, 8.797, 8.725], [7.937, 3.423, 7.145], [10.14, 2.765, 10.252], [8.584, 0.428, 7.396], [2.612, 1.065, 10.39], [3.862, 3.728, 10.027], [2.789, 6.502, 10.822], [6.418, 3.913, 6.968], [10.377, 4.962, 6.435], [2.784, 7.264, 5.543], [2.088, 2.087, 14.656], [2.463, 7.164, 12.239], [3.422, 5.01, 10.898], [10.086, 3.696, 16.07], [0.256, 6.779, 8.766], [2.273, 8.583, 15.626], [5.486, 0.245, 15.996], [2.973, 2.084, 6.847], [9.575, 7.584, 9.44], [0.846, 8.879, 5.201], [6.91, 5.056, 17.045], [8.918, 4.305, 6.19], [6.258, 2.696, 11.746], [3.382, 0.328, 25.735], [10.002, 7.325, 24.271], [5.868, 2.076, 23.971], [0.271, 5.508, 20.816], [5.866, 5.575, 23.978], [3.819, 9.217, 19.582], [2.929, 1.803, 19.892], [4.61, 7.373, 22.208], [4.368, 3.772, 22.145], [9.442, 6.371, 17.176], [0.617, 9.074, 23.979], [2.011, 4.528, 21.182], [0.615, 5.576, 23.985], [3.636, 9.062, 21.584], [7.576, 1.917, 17.461], [2.089, 2.076, 25.363], [5.556, 5.561, 18.75], [8.631, 3.824, 25.74], [8.592, 2.081, 23.776], [3.68, 5.766, 19.431], [9.801, 0.294, 22.174], [3.345, 2.083, 23.779], [7.279, 0.605, 21.353], [10.002, 3.826, 24.268], [3.723, 5.662, 21.51], [2.755, 9.34, 14.201], [9.548, 0.26, 18.395], [8.778, 2.103, 21.564], [5.867, 9.075, 23.976], [0.342, 4.425, 19.16], [9.38, 1.857, 19.647], [3.343, 9.074, 23.783], [3.38, 3.825, 25.738], [8.589, 5.575, 23.783], [2.088, 5.574, 25.368], [8.126, 9.353, 21.79], [7.832, 9.726, 11.684], [0.642, 8.651, 20.896], [2.088, 9.074, 25.366], [8.846, 7.392, 18.717], [8.631, 0.328, 25.73], [8.629, 7.325, 25.741], [7.337, 9.074, 25.364], [10.06, 7.402, 22.12], [10.005, 0.326, 24.263], [6.19, 3.824, 25.789], [3.34, 5.575, 23.781], [7.339, 2.076, 25.36], [3.38, 7.325, 25.736], [4.755, 0.326, 24.265], [6.192, 0.327, 25.789], [0.94, 3.824, 25.795], [7.47, 5.626, 21.761], [7.337, 5.574, 25.366], [7.33, 3.457, 21.505], [5.665, 1.935, 17.145], [0.942, 0.326, 25.789], [0.939, 7.328, 25.799], [6.189, 7.326, 25.792], [6.975, 7.659, 15.749], [4.555, 0.295, 22.133], [1.908, 10.108, 21.527], [4.751, 3.825, 24.264], [8.591, 9.072, 23.781], [5.061, 0.707, 18.586], [2.187, 7.382, 21.35], [0.617, 2.077, 23.976], [4.752, 7.323, 24.265], [5.77, 5.476, 20.78], [2.835, 0.18, 18.57], [7.274, 7.593, 21.822], [9.975, 0.613, 16.516], [5.195, 3.524, 18.582], [10.462, 10.293, 13.697], [4.982, 6.643, 17.038], [9.172, 9.159, 20.091], [10.134, 1.973, 14.608], [8.986, 9.14, 15.339], [7.744, 2.828, 11.168], [9.086, 5.046, 11.026], [10.07, 3.716, 22.07], [5.636, 8.994, 17.612], [2.95, 9.41, 16.868], [2.893, 7.099, 15.334], [0.713, 5.723, 15.587], [0.89, 10.144, 18.969], [6.832, 7.221, 18.852], [2.768, 1.838, 17.244], [8.686, 5.657, 20.192], [8.419, 9.196, 17.681], [5.723, 9.42, 13.29], [8.871, 3.874, 17.921], [4.41, 7.5, 13.59], [1.066, 9.251, 12.319], [4.478, 2.728, 15.545], [9.502, 7.155, 12.519], [5.434, 2.08, 20.767], [0.283, 7.153, 19.539], [7.861, 7.68, 10.872], [1.952, 2.06, 21.866], [2.512, 3.88, 18.712], [4.177, 0.737, 14.09]]}, "structure_after_r2SCAN": {"cell_angstrom": [10.5, 10.5, 31.0], "elements": "Si Si O O Si O O Si O Si Si Si O O O O Si Si O O O O Si O O O O O Si O Si O O O O O Si O Si O Si O O O O O O O O O Si O Si Si Si Si O Si O O O O O Si Si O O O O O O Si O Hf O Hf O O O O O O O O O Hf O Hf Hf O O O O O O Hf Hf O Hf Hf O O O O O O Hf Hf O Hf Hf Hf O O Hf O Hf O O Hf O Hf O O Hf Hf O Hf O O O O O O Hf O O O O Hf O Hf O O O O O O Pm Pm O O O Pm O O Pm O O O O O O Pm Pm Pm O O Pm O Pm Pm Pm Pm", "tags": "011000010001101000101101010110100101011010111000000101110001111011010101222121111121211212211212111121122221112122212222222212112221112211221111111111111111111111111111111111", "positions_angstrom": [[4.136, 7.156, 6.4], [6.795, 10.241, 12.702], [7.755, 0.186, 13.892], [8.192, 3.64, 8.719], [0.783, 10.255, 6.052], [3.46, 0.611, 9.084], [5.888, 6.121, 8.619], [2.831, 2.714, 15.694], [10.328, 5.417, 7.997], [1.398, 2.364, 6.546], [1.23, 7.497, 5.971], [6.532, 5.14, 13.169], [2.423, 4.211, 16.116], [1.045, 3.868, 6.122], [2.609, 2.69, 10.216], [9.166, 0.664, 8.917], [3.33, 0.616, 7.477], [4.938, 7.411, 9.016], [0.201, 4.932, 13.355], [4.761, 0.127, 6.938], [0.589, 8.219, 15.343], [8.108, 4.955, 13.473], [5.347, 4.935, 7.597], [2.955, 0.394, 11.764], [4.253, 4.158, 8.506], [6.237, 6.307, 12.104], [7.31, 9.97, 7.153], [1.492, 6.507, 9.845], [9.422, 5.515, 12.638], [4.71, 5.647, 6.281], [8.759, 3.596, 10.251], [0.608, 2.029, 7.927], [0.932, 1.259, 5.417], [1.034, 0.555, 10.123], [3.703, 7.352, 7.959], [4.157, 7.386, 10.41], [5.804, 9.42, 7.222], [5.926, 3.681, 12.818], [6.302, 6.259, 15.87], [8.168, 1.87, 6.772], [10.482, 1.495, 9.313], [9.794, 10.191, 6.649], [5.922, 1.141, 12.27], [5.671, 5.548, 14.496], [5.172, 2.916, 10.486], [0.265, 6.257, 5.528], [1.03, 7.616, 7.601], [5.348, 8.243, 6.153], [2.071, 10.156, 7.071], [5.714, 8.797, 8.725], [7.937, 3.423, 7.145], [10.134, 2.749, 10.259], [8.584, 0.428, 7.396], [2.604, 1.068, 10.377], [3.853, 3.709, 10.015], [2.786, 6.48, 10.811], [6.418, 3.913, 6.968], [10.377, 4.962, 6.435], [2.784, 7.264, 5.543], [2.071, 2.011, 14.449], [2.458, 7.136, 12.225], [3.431, 4.993, 10.89], [10.087, 3.631, 15.93], [0.256, 6.779, 8.766], [2.175, 8.532, 15.457], [5.419, 0.15, 15.859], [2.973, 2.084, 6.847], [9.557, 7.556, 9.424], [0.846, 8.879, 5.201], [6.908, 5.062, 16.808], [8.918, 4.305, 6.19], [6.209, 2.603, 11.669], [3.274, 0.264, 25.323], [9.894, 7.261, 23.86], [5.76, 2.012, 23.559], [0.369, 5.934, 20.288], [5.757, 5.511, 23.567], [3.729, 9.211, 19.206], [2.853, 1.877, 19.637], [4.425, 7.341, 21.794], [4.2, 3.686, 21.721], [9.328, 6.408, 16.821], [0.508, 9.01, 23.567], [1.908, 4.62, 20.763], [0.506, 5.512, 23.573], [3.459, 9.048, 21.193], [7.657, 1.853, 17.287], [1.981, 2.013, 24.951], [5.5, 5.522, 18.427], [8.522, 3.76, 25.328], [8.483, 2.017, 23.364], [3.616, 5.735, 19.05], [9.704, 0.111, 21.725], [3.236, 2.019, 23.367], [7.169, 0.648, 20.987], [9.893, 3.762, 23.856], [3.698, 5.599, 21.114], [2.745, 9.294, 14.065], [9.193, 0.412, 17.971], [8.707, 2.104, 21.148], [5.758, 9.011, 23.564], [0.459, 4.803, 18.584], [9.398, 2.033, 19.279], [3.234, 9.01, 23.371], [3.272, 3.761, 25.326], [8.48, 5.511, 23.371], [1.98, 5.51, 24.956], [7.883, 9.33, 21.419], [7.52, 9.586, 11.434], [0.36, 8.996, 20.523], [1.979, 9.01, 24.955], [8.671, 7.506, 18.298], [8.522, 0.264, 25.318], [8.521, 7.262, 25.33], [7.228, 9.01, 24.952], [9.872, 7.425, 21.678], [9.896, 0.262, 23.851], [6.081, 3.76, 25.377], [3.231, 5.511, 23.37], [7.23, 2.013, 24.948], [3.271, 7.261, 25.324], [4.646, 0.262, 23.853], [6.083, 0.264, 25.377], [0.831, 3.76, 25.383], [7.495, 5.624, 21.34], [7.228, 5.51, 24.954], [7.281, 3.455, 21.051], [5.708, 1.846, 16.956], [0.833, 0.263, 25.378], [0.831, 7.264, 25.387], [6.08, 7.262, 25.38], [6.985, 7.604, 15.342], [4.527, 0.178, 21.735], [1.846, 10.246, 21.023], [4.643, 3.761, 23.852], [8.482, 9.008, 23.369], [5.146, 0.702, 18.437], [1.889, 7.448, 20.891], [0.508, 2.013, 23.564], [4.643, 7.259, 23.854], [5.729, 5.439, 20.438], [2.559, 0.196, 18.408], [7.097, 7.545, 21.466], [9.91, 0.513, 16.172], [5.141, 3.466, 18.291], [10.398, 10.322, 13.445], [4.982, 6.689, 16.744], [8.858, 9.259, 19.679], [10.239, 1.898, 14.478], [8.946, 9.076, 15.034], [7.714, 2.727, 11.126], [9.037, 5.008, 11.028], [10.081, 3.544, 21.733], [5.405, 8.98, 17.443], [2.78, 9.404, 16.694], [2.82, 7.055, 15.228], [0.69, 5.678, 15.547], [0.616, 10.285, 18.687], [6.696, 7.273, 18.572], [2.582, 1.803, 17.052], [8.715, 5.719, 19.765], [8.186, 9.259, 17.262], [5.496, 9.351, 13.164], [8.919, 4.008, 17.714], [4.37, 7.434, 13.555], [1.224, 9.274, 12.273], [4.436, 2.58, 15.389], [9.343, 7.139, 12.526], [5.331, 2.0, 20.446], [0.118, 7.519, 19.068], [7.86, 7.544, 10.861], [1.874, 2.411, 21.546], [2.48, 3.841, 18.423], [4.14, 0.647, 13.996]]}, "notes_on_the_results": {"known_limit": "Where our DFT code holds a lanthanide's 4f shell in the core, it uses pslibrary's PAW files with an added f projector. That projector was set by agreement with VASP, so a repeat in VASP isn't wholly independent. "}, "run_times": ["melt and quench of 2 cells with the learned potential PET-MAD, 64 runs (174 atoms): 4,081 to 6,000 s each on 4 vCPUs (AMD EPYC).", "r²SCAN relaxation in our DFT code, 128 runs (174 atoms): 169 to 997 s each on 16 vCPUs (AMD EPYC, Intel Xeon).", "HSE06 single point in our DFT code, 4 runs (174 atoms): 548 to 1,548 s each on 16 vCPUs (AMD EPYC, Intel Xeon)."]}